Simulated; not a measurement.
{"formula": "Ti7WN8", "space_group": "Fm-3m", "property": "core-level shift in X-ray photoemission", "of": {"line": "Ti 2p", "reference": "titanium, in space group 194"}, "method": {"name": "r²SCAN without spin–orbit coupling, with a core electron lifted to the Fermi level on one atom in a supercell of 64 atoms, and the valence electrons relaxed (ΔSCF). Our own script subtracts the reference crystal's result", "program": "VASP 6.6.1", "known_error": "In our tests on 43 lines of metals it missed the measured shifts by 0.3 eV on average, and Pd's and Pt's in intermetallics were about 0.6 too high."}, "notes": ["The sites of Ti are numbered as the structure lists them, and a value without a site is the mean over its atoms.", "A positive shift is a higher binding energy than the reference's. The initial-state part is from the level's depth in the ground state, and the screening part is positive where the hole is screened less well than in the reference. Satellites, vibrations and surfaces are left out.", "The level's depth is from the crystal's own cell, and the screening part from two runs of the supercell with the same settings, with the hole and without. There the hole's atom is a species of its own, and the others may have softer PAW files.", "The reference was calculated at its measured structure."], "structure": {"cell": {"a": 8.484}, "sites": [["Ti", "4a", 0, 0, 0], ["Ti", "24d", 0, 0.25, 0.25], ["W", "4b", 0.5, 0.5, 0.5], ["N", "8c", 0.25, 0.25, 0.25], ["N", "24e", 0.247, 0, 0]], "relaxed_in": "r²SCAN", "starting_structure": "an ordered model of a disordered alloy, made by putting other elements into a structure from the Materials Project or the Crystallography Open Database and relaxing it with the learned potential PET-OMat"}, "values": {"binding_energy_from_the_fermi_level_eV": 454.8, "binding_energy_shift_eV": 1.0, "initial_state_part_eV": 1.1, "screening_part_eV": -0.11, "binding_energy_from_the_fermi_level_by_site_eV": {"Ti1": 455.09, "Ti2": 454.75}, "binding_energy_shift_by_site_eV": {"Ti1": 1.29, "Ti2": 0.95}, "initial_state_part_by_site_eV": {"Ti1": 1.34, "Ti2": 1.06}, "screening_part_by_site_eV": {"Ti1": -0.05, "Ti2": -0.12}, "counted_from": "the Fermi level", "reference_counted_from": "the Fermi level"}, "ground_state": {"method": "r²SCAN", "program": "our DFT code", "energy_above_hull_meV_per_atom": 53, "magnetic_order": "none"}, "run_times": {"this_property": ["VASP, r²SCAN ground state with its core levels, 2 runs: 37 s (2 atoms, 6,776 k-points) and 2.7 min (16 atoms, 9×9×9 k-mesh) on 16 vCPUs (AMD EPYC).", "VASP, r²SCAN ΔSCF core-level binding energy from a ground state and a core-hole run, 3 runs: from 8.3 min (36 atoms, 4×4×4 k-mesh) to 18 min (64 atoms, 54 k-points) on 16 vCPUs (AMD EPYC), summing to 39 min.", "Together these used 11 vCPU-hours.", "Its runs, timed or not, include those on its reference."]}}